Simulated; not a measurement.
{"formula": "ZrSi", "space_group": "Cmcm", "property": "dilute substitutional solute", "of": {"solute": "B", "on_the_site_of": "Si"}, "method": {"name": "r²SCAN supercell, relaxed in a fixed cell and corrected for its strain", "program": "dft", "known_error": "In pure non-magnetic metals, plain r²SCAN missed 22 measured heats of solution by 0.13 eV on average and up to 0.5, 32 changes of volume by 0.6 Å³ and up to 3.8, with transition metals' the worst, and 18 bindings with a vacancy by 0.07 eV and up to 0.2, and all three heats at saturation were 0.3 to 0.7 eV too high; no compound was checked."}, "notes": ["One atom of B took the place of one of Si in a supercell of 48 atoms that repeats every 9.9 Å, and the atoms were relaxed in the fixed cell."], "structure": {"cell": {"a": 3.768, "b": 9.945, "c": 3.761}, "sites": [["Zr", "4c", 0, 0.1451, 0.25], ["Si", "4c", 0, 0.4221, 0.25]], "relaxed_in": "r²SCAN", "starting_structure": "a measured one from the Crystallography Open Database"}, "values": {"replaces": "Si", "heat_of_solution_from_its_element_eV": -0.44, "chemical_potential_of_the_replaced_atom_for_that_heat_from_its_element_eV": -1.24, "heat_of_solution_at_saturation_eV": 0.8, "change_of_volume_Å3_per_solute_atom": -8.2, "strongest_binding_with_a_neighbouring_vacancy_that_is_not_rare_at_that_chemical_potential_eV": -0.38, "that_vacancy_is_of": "Si"}, "ground_state": {"method": "r²SCAN", "program": "dft", "energy_above_hull_meV_per_atom": 0, "magnetic_order": "none"}, "notes_on_the_results": {"notes": ["Its heat of solution on Si is −0.44 eV, counted from α-rhombohedral B (space group R-3m), so dissolving it gives off heat. That is for the growth of the host that favours the solute most, with a chemical potential, counted from the element at 0 K, of −1.24 eV for Si, in equilibrium with solid Zr₅Si₄ from the Materials Project. At saturation the heat on Si is 0.80 eV, with chemical potentials, counted from the elements at 0 K, of −1.23 eV for B and −1.24 eV for Si, in equilibrium with solid ZrB₂ from the Materials Project and solid Zr₃Si₂ from the Materials Project. The higher the heat at saturation, the less dissolves there. The other elements' sites weren't calculated, and may be cheaper.", "Relaxing moves the nearest atoms: 2 Si by 0.13 Å inwards; 7 Zr by 0.05 Å inwards on average. The B ends 0.10 Å off the site, and as nearest neighbours has 2 Si at 2.24 Å and 7 Zr at 2.70 to 2.84 Å. By the cell's stress and the host's bulk modulus, each atom of B would shrink the crystal by 8.2 Å³, or 47% of a mean atom's volume. For the fixed cell's strain, 0.02 eV has been taken off its energy there. This state has no moments, and no run started with one on the solute.", "Its binding energy with a vacancy of Si at 2.44 Å is −0.38 eV, so they repel. There the B, which is on Si, moves 0.08 Å away from the empty site. With other neighbours it is −0.01 eV for Zr at 2.75 Å, −0.04 eV for Zr at 2.91 Å and −0.26 eV for Zr at 2.74 Å. Each is counted from the solute and the vacancy in cells of their own, with every cell corrected for its strain. A lone vacancy takes 1.60 eV on Si and 3.18 eV on Zr, in the growth for which the heat of solution is given. A kind that takes over 0.3 eV more than the cheapest is rare, and its binding doesn't count.", "No site between the atoms was calculated, and B usually prefers one in a metal. Each cell was relaxed again after the B, or a lone vacancy's neighbour, had been pushed 0.3 Å off its place, so that no symmetry could hold it. That gained no more than 0.02 eV. A lower form may still have been missed. Zero-point motion and the entropy of vibrations are left out."]}, "run_times": {"this_property": ["Choice of a supercell: 5 s on 16 vCPUs (AMD EPYC).", "r²SCAN single point (4 atoms, 2,304 k-points): 5 s on 16 vCPUs (AMD EPYC).", "r²SCAN single point, 2 runs (4 atoms, 2,304 k-points): 8 to 11 s each on 4 vCPUs (Intel Xeon 6975P-C).", "r²SCAN relaxation in a fixed cell, 21 runs (3×3×3 k-mesh): from 22 s (48 atoms, 4 steps) to 69 s (47 atoms, 5 steps) on 16 vCPUs (AMD EPYC), summing to 13 min.", "r²SCAN single point, 14 runs: from 30 s (47 atoms, 3×3×3 k-mesh, spin-polarised) to 2.5 min (47 atoms, 192 k-points) on 16 vCPUs (AMD EPYC), summing to 15 min.", "Together these used 7.6 vCPU-hours.", "Its runs, timed or not, include those on the perfect crystal, but not any shared ones behind its elements' energies and its competing phases."]}}